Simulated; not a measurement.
{"step": "Rh(C2H5)(PF3)2* + H* → Rh(PF3)2* + C2H6*", "face": "RhAl(110)", "about": "Part of a network of reactions for the thermal atomic layer deposition of RhAl on itself. The slab was cut from the crystal at rev-vdW-DF2's lattice (a = 2.990 Å), and is 6.4 Å thick, with its lowest 50% of atoms held and Al and Rh outermost. In rev-vdW-DF2 it had the lowest surface energy of 8 endings of 5 low-index faces that aren't polar, each in its smallest cell, at chemical potentials midway between those of the film's equilibria with its two neighbouring solids. In rev-vdW-DF2's tests of this slab with Cl, CO and an adatom, a finer k-mesh than the energies' moved an energy of adsorption by up to 0.04 eV (2.3%), a wider cell (where the site was the same) by 0.009 eV (0.5%), and more held layers by 0.06 eV (3.7%), where the percentages are of those energies' mean size.", "method": "Plane-wave PAW DFT in our DFT code. rev-vdW-DF2 made the structures and vibrations, from starts that learned potentials proposed, and r²SCAN+rVV10, optB88-vdW and RPBE are single points on those structures. optB88-vdW is close kin to rev-vdW-DF2, so their agreement shows little, and RPBE has no dispersion, so it binds large fragments too weakly. A star marks what is adsorbed. Each fragment is alone in its cell on a clean face, where a film that grows is crowded and rough. Energies are electronic, with no zero-point energy unless they say so. The slab is Al56Rh56, with its lowest 56 atoms held, in a cell of 1.77 nm² by 25 Å, with a dipole correction. Its k-mesh is 2×2 shifted for structures and 2×2 shifted for energies, which are extrapolated from a Gaussian smearing of 0.2 eV. Each energy had a search for lower electronic states. rev-vdW-DF2's also tested for a magnet, and the other methods have spin only where it found one. Wavenumbers are with the slab held still, so by the reduced mass the stretch of a bond to one of its atoms is too low, by up to about half where that atom is much the lighter. Reactants and products are each at their lowest found, and apart, from runs that aren't among those timed here. Atoms count as bonded within 1.22 times the sum of their covalent radii plus 0.1 Å, and hollows of different stacking aren't told apart.", "search": "The learned potential PET-MAD began 18 scans and 40 guesses with the bonds half made, and refined the lowest, which it also tried at 24 other places. Another learned potential climbed from 32 copies of the lowest tops. DFT tried 3 of the lowest paths, and a lower one may exist. Moves between sites and conformers are taken to be faster than the step. One calculator jumped between all these structures, which is the likely cause of any warning on its trajectory's energy.", "known_errors": ["Against 15 barriers of small molecules on Ru, Rh, Ir and NiAl, derived from measurements (three are those of functionals that match molecular beams, one of them RPBE), the mean absolute error was 0.41 eV (46% of the mean size) in rev-vdW-DF2, 0.50 (55%) in r²SCAN+rVV10, 0.35 (39%) in optB88-vdW and 0.16 (18%) in RPBE. On average rev-vdW-DF2 put the 7 from the gas 0.56 eV (77%) too low, the 5 splittings on the surface 0.29 eV (31%) too low and the 3 recombinations 0.28 eV (22%) too high. In rev-vdW-DF2, 29 differences between them of over 0.2 eV (0.87 on average) were 58% off, and 86% had the right sign. So rev-vdW-DF2 missed our pass mark (0.2 eV and 25%, with differences under 50% off and 85% right in sign). RPBE met it. Trends between faces are barely tested. No measured case had a halogen, a precursor or a large ligand, or was on Mo or a silicide.", "In all 26 whole reactions that were checked against tabulated enthalpies (of metal halides, carbonyls and RuO₄), all four methods put the way from the gaseous precursor to the film too far uphill, by a mean 1.6 to 1.9 eV a molecule (47% to 57% of the mean size). Their spread doesn't show this error, and how it's shared among the steps is unknown.", "A random 162 steps were searched again on PET-MAD alone, about three times as hard and from another seed. In rev-vdW-DF2 its top was over 0.1 eV lower (about 14% of a typical barrier) in 24, and that much higher in 11. Only 10 of the lower ones were converged saddles that lead to the products, and those were at most 0.5 eV lower.", "As a test of the program alone, VASP made r²SCAN+rVV10 single points on the same structures for 1099 steps of smaller fragments without spin. Its barriers differed from our DFT code's by a mean 0.004 eV (0.6% of their mean size), and by at most 0.03."], "outcome": "The top is a saddle that was converged on DFT's forces, with a negative curvature along its mode. DFT relaxations from its two sides gave the structures before and after it. Those could stop at 0.05 eV/Å, so either may be a shelf and no true minimum.", "top_above_the_reactants_eV": {"rev-vdW-DF2": 0.42, "r²SCAN+rVV10": 0.46, "optB88-vdW": 0.41, "RPBE": 0.35, "range": "0.11 eV, 27% of their mean size (0.05 eV without RPBE)"}, "reaction_energy_eV": {"rev-vdW-DF2": -0.71, "r²SCAN+rVV10": -0.66, "optB88-vdW": -0.81, "RPBE": -1.17, "range": "0.51 eV, 61% of their mean size (0.15 eV without RPBE)", "signs": "agree"}, "rates": {"about": "By transition-state theory, at kT/h over the highest in free energy of the top and the two sides, with no tunnelling, diffusion or count of equivalent paths. Where two fragments meet, a constant is per site, and is to be multiplied by both coverages. The adsorbate's atoms vibrate harmonically on a rigid slab, with imaginary modes and those under 50 cm⁻¹ raised to that, which understates the entropy of what is loosely bound.", "°C": [200, 300, 400], "forward": {"rev-vdW-DF2_zero_point_change_to_the_top_eV": 0.0, "rev-vdW-DF2_prefactor_over_the_top_at_300_°C_per_s": "7.9e+12", "log10_rate_constant_per_s": {"rev-vdW-DF2": [8.5, 9.3, 9.8], "r²SCAN+rVV10": [8.0, 8.9, 9.5], "optB88-vdW": [8.5, 9.3, 9.9], "RPBE": [9.2, 9.9, 10.3], "range": [1.2, 1.0, 0.8], "range_without_RPBE": [0.5, 0.4, 0.4]}}, "backward": {"rev-vdW-DF2_zero_point_change_to_the_top_eV": -0.14, "rev-vdW-DF2_prefactor_over_the_top_at_300_°C_per_s": "1.1e+11", "log10_rate_constant_per_s": {"rev-vdW-DF2": [0.5, 2.4, 3.7], "r²SCAN+rVV10": [0.7, 2.5, 3.8], "optB88-vdW": [-0.4, 1.6, 3.0], "RPBE": [-3.6, -1.0, 0.8], "range": [4.3, 3.5, 3.0], "range_without_RPBE": [1.1, 0.9, 0.8]}}}, "in_rev-vdW-DF2": {"apart": {"Rh(C2H5)(PF3)2*": "Rh to 2 Al and 2 Rh", "H*": "H to 1 Al and 2 Rh", "Rh(PF3)2*": "Rh to 2 Al and 2 Rh", "C2H6*": "no bond to the slab"}, "along_the_path": {"before": {"eV_against_the_top_on_the_structures_mesh": -0.24, "parting_Rh1–C2_Å": 2.21, "forming_C2–H17_Å": 2.35, "bonded": "Rh to 2 Al and 2 Rh; H to 1 Rh"}, "top": {"eV_against_the_top_on_the_structures_mesh": 0.0, "parting_Rh1–C2_Å": 2.33, "forming_C2–H17_Å": 1.6, "bonded": "Rh to 2 Al and 2 Rh; H to 1 Rh"}, "after": {"eV_against_the_top_on_the_structures_mesh": -1.17, "parting_Rh1–C2_Å": 4.7, "forming_C2–H17_Å": 1.11, "bonded": "Rh to 2 Al and 2 Rh"}}, "at_the_top": {"bonds_to_the_slab_Å": {"Rh1–Al(s)": [2.5, 2.52], "Rh1–Rh(s)": [2.91, 3.04], "H17–Rh(s)": [1.94]}, "own_bonds_Å": {"Rh1–C2": 2.33, "C2–C5": 1.51, "Rh1–P10": 2.24, "F9–P10": 1.59, "P10–F11": 1.59, "P10–F12": 1.59, "Rh1–P14": 2.2, "F13–P14": 1.59, "P14–F15": 1.58, "P14–F16": 1.59, "Rh1–H17": 1.74}, "bader_charge_e": -0.88, "bader_charges_e": {"Rh1": -0.7, "C2": -0.13, "C5": 0.03, "F9": -0.79, "P10": 2.34, "F11": -0.81, "F12": -0.81, "F13": -0.82, "P14": 2.35, "F15": -0.81, "F16": -0.79}, "work_function_eV": {"clean": 5.02, "with_it": 5.03}, "d_band_centre_of_the_bonded_atoms_when_clean_eV": -1.62, "largest_move_of_a_slab_atom_Å": 0.08, "wavenumbers_cm-1": "796i 18 31 38 44 48 63 74 86 92 118 124 165 175 194 198 218 229 241 274 286 327 337 349 361 380 470 485 592 702 759 769 778 791 801 810 911 955 1033 1130 1199 1330 1379 1400 1414 1508 2693 2933 2975 3006 3035", "structure_Å": "Rh1 0.00 0.00 1.93; C2 0.11 -1.95 3.21; H3 1.06 -2.51 3.21; H4 0.08 -1.37 4.14; C5 -1.08 -2.86 3.08; H6 -2.04 -2.34 3.21; H7 -1.12 -3.35 2.07; H8 -1.03 -3.69 3.81; F9 1.49 0.79 4.69; P10 1.64 0.96 3.11; F11 3.15 0.45 3.03; F12 1.94 2.52 3.13; F13 -3.25 0.46 2.73; P14 -1.73 0.83 3.01; F15 -1.93 2.38 3.25; F16 -1.76 0.41 4.55; H17 0.61 -1.61 1.73; Al(s) 1.16 0.96 -0.07; Al(s) -1.35 -0.83 -0.03; Rh(s) -1.32 1.80 -0.13; Rh(s) 1.15 -1.71 -0.13"}}, "notes": ["Whatever has over nine atoms other than H is in a wider cell than the rest. Each energy is taken against its own cell's clean slab."], "run_times": ["a search for a fragment's poses with the learned potential PET-MAD (128 atoms): 1,557 s on 16 vCPUs (Intel Xeon).", "a search for a step's saddles with the learned potential PET-MAD (129 atoms): 2,192 s on 16 vCPUs (AMD EPYC).", "rev-vdW-DF2 search for a saddle and its ends in our DFT code, with the learned potential PET-MAD choosing the steps (129 atoms): 6,370 s on 16 vCPUs (Intel Xeon).", "rev-vdW-DF2 relaxation of a slab in our DFT code (112 atoms): 67 s on 16 vCPUs (AMD EPYC).", "rev-vdW-DF2 single point on a slab in our DFT code, with a search for lower electronic states, 3 runs (112 to 129 atoms): 44 to 1,223 s each on 16 vCPUs (AMD EPYC, Intel Xeon).", "r²SCAN+rVV10 single point on a slab in our DFT code, with a search for lower electronic states, 2 runs (112 to 129 atoms): 207 to 216 s each on 16 vCPUs (AMD EPYC).", "optB88-vdW single point on a slab in our DFT code, with a search for lower electronic states, 2 runs (112 to 129 atoms): 58 to 68 s each on 16 vCPUs (AMD EPYC).", "RPBE single point on a slab in our DFT code, with a search for lower electronic states, 2 runs (112 to 129 atoms): 43 to 45 s each on 16 vCPUs (AMD EPYC).", "searches for saddles and their ends with a learned potential, and not DFT (129 atoms): 32 s on one shared H100.", "rev-vdW-DF2 force constants of an adsorbate by finite differences in our DFT code, 3 runs (129 atoms): 930 to 2,280 s each on 16 vCPUs (AMD EPYC, Intel Xeon)."]}